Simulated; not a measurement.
{"what": "The passage of one Re atom through monolayer 1T-PtSe₂ with one Se vacancy in the upper face.", "series": ["Metals through monolayer 1T-PtSe₂ with one Se vacancy in the upper face (the metal changes)", "Re through openings in monolayer 1T-PtSe₂ (the opening changes)", "Re through sheets with one chalcogen vacancy in the upper face (the sheet changes)"], "method": "Plane-wave PAW DFT in our DFT code, with a smooth cutoff about 570 eV, Gaussian smearing of 0.01 eV, a dipole correction and a search for lower electronic states at each minimum and top. Structures, and every value that names no other method, are from r²SCAN+rVV10 on Γ alone, at its own lattice constant. The values of HSE06+rVV10, rev-vdW-DF2, RPBE are single points at those structures, and not their own minima or saddles. HSE06's rVV10 has our DFT code's own fitted damping. RPBE has no dispersion. Each value under energies includes the change that r²SCAN+rVV10 gave on a Γ-centred 3×3 k-mesh. The periodic cell is neutral, with one guest, and the sheet free-standing, with no substrate, metal film or field. Energies are static, with no zero-point or thermal terms, and with collinear spin and no spin–orbit coupling.", "search": "The learned potential PET-MAD-S 1.6 proposed the structures: it dropped the atom on up to ten spots of each face (or of one, where they're alike) and put it at 16 random places in the sheet, all within 2.7 Å of the defect's middle, and relaxed 12 ways through, of which 3 had their minima relaxed in DFT. The minima and tops given here were then relaxed in r²SCAN+rVV10, with every atom free and the cell fixed, the tops by a climbing elastic band. The atom was also dropped into the widest channel, and straight over the potential's best landing, in r²SCAN+rVV10 itself. The path is the lowest over all those hops, which may be joined through copies by symmetry. Hops that looked far lower than the highest weren't climbed. No path was tried on which the atom stays behind in place of one of the sheet's, so a lower route may exist.", "lab_check": "The barriers are unchecked, as we found no measured one for a metal's passage through a known opening. Against related measurements, mostly on supported sheets or bulk crystals, r²SCAN+rVV10 missed two of our marks. Taking a top under the free atom's energy plus 0.3 eV as passable, it gave 4 of 5 reported outcomes (3 of them inferred with DFT's help), but not the only one that was blocked, Au at bilayer silica. For K on graphene it gave a binding 46% (0.46 eV) stronger, and a height just over 7% lower, than those on graphite, against marks of 25% and 7%. It met our marks on 6 bond lengths in graphene's holes (1.2% off on average; 4 are EXAFS fits of N-doped carbon powders) and on adatoms' sites and magnetism (5 of 6 right, but not Co's site).", "known_errors": "The search can miss a lower path or minimum. A second one, with other random starts and twice the effort, moved 5 of 58 random cases' barriers by over 0.1 eV: one down by 0.4 eV (53%), and four up by 8 to 14%. Another learned potential led DFT to a barrier over 0.1 eV lower in 2 of 27 (by 4 to 5%), and to such a deeper minimum in 1 of 28 (by 7% of its binding). Cells about twice as large moved 10 barriers by 0.05 eV on average (1.5% of their mean, but 45% of the smallest), and their binding energies by up to 7%, though the cases that depend most on the k-mesh weren't among them. In 4 cases VASP, on the same structures, differed by up to 0.02 eV in the barrier (at most 8%) and up to 0.13 eV in the binding energy (29% of that one).", "definitions": "A minimum counts if the guest has pulled none of the sheet's atoms from its place and lies within 3.5 Å of the defect's axis, or else only where no other was found. A landing is the lowest such one that an atom dropped from that side relaxed into, which can lie within the sheet, or at which the proposed paths stopped at over 1.8 Å from the middle on that side, if the way from there has the same top. A barrier is the path's top over that landing, so it leaves out the energy to get away again afterwards. The binding energy is the free atom's and the empty sheet's, less that of the deepest minimum that counts, which needn't lie on the path. A height is over the sheet's middle plane, as that lies about the atom. The solid metal is hcp Re.", "empty_sheet": {"cell": "Pt16Se31", "unstrained_lattice_constant_A": 3.684, "faces_are_alike": false, "widest_straight_channel_radius_to_the_nuclei_A": 2.09, "cell_moment_muB": {"r²SCAN+rVV10": 0.0, "HSE06+rVV10": 0.0, "rev-vdW-DF2": 0.0, "RPBE": 0.0}, "highest_filled_and_lowest_empty_level_from_the_upper_vacuum_eV": {"r²SCAN+rVV10": [-5.75, -4.65], "HSE06+rVV10": [-5.93, -4.52]}, "about": "This is the lowest form that was found from starts near the plain cut. One whose atoms have hopped to other sites could be lower.", "largest_move_as_the_opening_relaxed_A": 0.09}, "free_atom_moment_muB": {"r²SCAN+rVV10": 5.0, "HSE06+rVV10": 5.0, "rev-vdW-DF2": 5.0, "RPBE": 5.0}, "outcome": "On the way from below the atom meets a trap, out of which it has to climb about 1.5 eV in r²SCAN+rVV10, more than the barrier from that side.", "energies": {"barrier_from_below_eV": {"r²SCAN+rVV10": 1.25, "HSE06+rVV10": 1.21, "rev-vdW-DF2": 1.28, "RPBE": 1.02}, "binding_energy_eV": {"r²SCAN+rVV10": 5.48, "HSE06+rVV10": 5.28, "rev-vdW-DF2": 5.04, "RPBE": 4.04}, "top_over_the_free_atom_eV": {"r²SCAN+rVV10": -3.52, "HSE06+rVV10": -3.16, "rev-vdW-DF2": -3.46, "RPBE": -2.62}, "deepest_minimum_over_the_solid_metal_eV": {"r²SCAN+rVV10": 2.48}, "top_over_the_solid_metal_eV": {"r²SCAN+rVV10": 4.44}}, "landing_from_above": {"height_A": 1.24, "nearest_neighbours_A": {"Pt": [2.5, 2.5, 2.5]}, "guest_hirshfeld_moment_muB": 2.91, "guest_bader_charge_e": 0.71, "largest_move_of_a_sheet_atom_A": 0.13, "cell_moment_muB": {"r²SCAN+rVV10": 3.0, "HSE06+rVV10": 3.0, "rev-vdW-DF2": 3.0, "RPBE": 3.0}, "highest_filled_and_lowest_empty_level_from_the_upper_vacuum_eV": {"r²SCAN+rVV10": [-5.79, -4.23], "HSE06+rVV10": [-5.97, -4.06]}}, "landing_from_below": {"height_A": 0.07, "nearest_neighbours_A": {"Pt": [2.38, 2.58, 2.58], "Se": [2.46, 2.46]}, "guest_hirshfeld_moment_muB": 1.06, "guest_bader_charge_e": 0.93, "sheet_bonds_opened": ["Pt–Se from 2.47 to 3.63 Å", "Pt–Se from 2.47 to 3.62 Å"], "largest_move_of_a_sheet_atom_A": 1.47, "cell_moment_muB": {"r²SCAN+rVV10": 1.0, "HSE06+rVV10": 1.0, "rev-vdW-DF2": 1.0, "RPBE": 1.0}, "highest_filled_and_lowest_empty_level_from_the_upper_vacuum_eV": {"r²SCAN+rVV10": [-5.48, -4.87], "HSE06+rVV10": [-5.8, -4.75]}}, "top_of_the_path": {"height_A": 1.07, "nearest_neighbours_A": {"Pt": [2.44, 2.76, 2.76], "Se": [2.7, 2.71]}, "guest_hirshfeld_moment_muB": 2.7, "guest_bader_charge_e": 0.9, "sheet_bonds_opened": ["Pt–Se from 2.50 to 3.18 Å", "Pt–Se from 2.50 to 3.18 Å"], "largest_move_of_a_sheet_atom_A": 1.2, "cell_moment_muB": {"r²SCAN+rVV10": 3.0, "HSE06+rVV10": 3.0, "rev-vdW-DF2": 3.0, "RPBE": 3.0}, "highest_filled_and_lowest_empty_level_from_the_upper_vacuum_eV": {"r²SCAN+rVV10": [-5.49, -5.19], "HSE06+rVV10": [-5.79, -5.14]}, "energy_of_bending_the_sheet_alone_eV": 3.52}, "lower_minimum_with_an_atom_of_the_sheet_out_of_its_place": {"under_the_deepest_that_counts_eV": 1.29, "height_A": -0.2, "from_the_axis_A": 2.18, "nearest_neighbours_A": {"Pt": [2.46], "Se": [2.55, 2.55, 2.55, 2.56, 2.56]}, "sheet_bonds_opened": ["Pt–Se from 2.47 to 3.43 Å", "Pt–Se from 2.50 to 3.58 Å", "Pt–Se from 2.52 to 5.02 Å", "Pt–Se from 2.47 to 3.43 Å", "Pt–Se from 2.50 to 3.58 Å"], "sheet_bonds_made": ["Pt–Pt from 3.62 to 2.57 Å", "Pt–Pt from 3.62 to 2.57 Å"]}, "path": {"about": "From above to below, in r²SCAN+rVV10, without the finer mesh. Energies count from the landing from above, and the images' include the smearing's entropy.", "steps": [{"minimum_eV": 0.0, "height_A": 1.24, "nearest_neighbours_A": {"Pt": [2.5, 2.5, 2.5]}}, {"hop": "climbed", "top_eV": 1.95, "images_height_A": [1.24, 1.17, 1.07, 0.45, 0.17], "images_eV": [0.0, 0.44, 1.95, 1.44, 1.08], "images_cell_moment_muB": [3.0, 3.0, 3.0, 3.0, 3.0]}, {"minimum_eV": 1.08, "height_A": 0.17, "nearest_neighbours_A": {"Pt": [2.42, 3.04], "Se": [2.49, 2.52, 2.55, 2.86]}}, {"hop": "climbed", "top_eV": 1.76, "images_height_A": [0.17, -0.0, 0.11, 0.3, 0.18, 0.17], "images_eV": [1.08, 1.56, 1.22, 1.76, 1.33, 1.11], "images_cell_moment_muB": [3.0, 3.0, 3.0, 1.0, 1.0, 1.0], "its_dips_relaxed": [{"minimum_eV": 0.74, "height_A": -0.35, "nearest_neighbours_A": {"Pt": [2.31], "Se": [2.48, 2.48, 2.51, 2.51]}}]}, {"minimum_eV": 1.11, "height_A": 0.17, "nearest_neighbours_A": {"Se": [2.41, 2.5, 2.51], "Pt": [2.62, 2.7, 2.75]}}, {"hop": "climbed", "top_eV": 1.61, "images_height_A": [0.17, 0.15, 0.07, 0.16, -0.17, -0.52], "images_eV": [1.11, 1.61, 0.8, 0.82, 0.82, 0.46], "images_cell_moment_muB": [1.0, 1.0, 1.0, 1.0, 1.0, 3.0]}, {"minimum_eV": 0.46, "height_A": -0.52, "nearest_neighbours_A": {"Se": [2.36, 2.36, 2.41], "Pt": [2.39]}}, {"hop": "climbed", "top_eV": 0.92, "images_height_A": [-0.52, -0.38, -0.15, 0.03, 0.07], "images_eV": [0.46, 0.63, 0.83, 0.92, 0.74], "images_cell_moment_muB": [3.0, 1.0, 1.0, 1.0, 1.0]}, {"minimum_eV": 0.74, "height_A": 0.07, "nearest_neighbours_A": {"Pt": [2.38, 2.58, 2.58], "Se": [2.46, 2.46]}}], "crosses_this_far_from_the_axis_A": 1.8, "higher_paths_tops_eV": [2.1]}, "structures": {"about": "Cartesian positions in Å, from r²SCAN+rVV10, of the guest and of 24 of the sheet's atoms about its way.", "cell": [[14.737, 0.0, 0.0], [-7.368, 12.763, 0.0], [0.0, 0.0, 17.0]], "empty": ["Pt -1.81 1.04 -0.08", "Se -1.84 -1.06 -1.37", "Se -1.80 3.12 1.31", "Se -3.71 2.14 -1.32", "Pt 1.83 -5.30 0.03", "Pt 0.00 -2.09 -0.08", "Se 1.81 -3.12 1.31", "Se 0.00 -4.29 -1.31", "Pt 1.81 1.04 -0.08", "Se 3.61 0.00 1.31", "Se 1.84 -1.06 -1.37", "Pt 0.00 4.24 -0.02", "Se 1.80 3.13 1.31", "Se 0.00 2.12 -1.37", "Pt 3.67 -2.12 -0.02", "Se 3.67 -4.26 -1.32", "Se 5.52 -1.05 -1.32", "Se 3.71 2.14 -1.32", "Se -3.61 0.00 1.31", "Se -5.52 -1.05 -1.32", "Pt -1.83 -5.30 0.03", "Pt -3.67 -2.12 -0.02", "Se -1.81 -3.12 1.31", "Se -3.67 -4.26 -1.32"], "landing_from_above": ["Re 0.00 0.00 1.19", "Pt -1.86 1.08 -0.07", "Se -1.85 -1.07 -1.37", "Se -1.82 3.15 1.32", "Se -3.80 2.19 -1.39", "Pt 1.84 -5.32 0.02", "Pt 0.00 -2.15 -0.08", "Se 1.82 -3.15 1.31", "Se 0.00 -4.39 -1.39", "Pt 1.86 1.08 -0.08", "Se 3.64 0.00 1.31", "Se 1.85 -1.07 -1.37", "Pt 0.00 4.25 -0.01", "Se 1.82 3.15 1.32", "Se 0.00 2.14 -1.37", "Pt 3.68 -2.13 -0.01", "Se 3.68 -4.26 -1.31", "Se 5.53 -1.06 -1.31", "Se 3.80 2.19 -1.39", "Se -3.64 0.00 1.32", "Se -5.53 -1.06 -1.31", "Pt -1.84 -5.32 0.02", "Pt -3.68 -2.13 -0.01", "Se -1.82 -3.15 1.32", "Se -3.68 -4.26 -1.31"], "landing_from_below": ["Re 0.00 -0.65 0.16", "Pt -1.88 1.08 -0.24", "Se -1.82 -1.09 -1.43", "Se -1.82 3.10 1.20", "Se -3.84 2.27 -1.49", "Pt 1.91 -5.32 0.20", "Pt 0.00 -2.79 1.21", "Se 2.31 -3.26 1.62", "Se 0.00 -4.16 -0.90", "Pt 1.88 1.08 -0.24", "Se 3.65 0.06 1.19", "Se 1.81 -1.09 -1.43", "Pt 0.00 4.24 -0.08", "Se 1.82 3.10 1.20", "Se 0.00 2.15 -1.49", "Pt 3.72 -2.11 -0.07", "Se 3.65 -4.29 -1.29", "Se 5.49 -1.01 -1.46", "Se 3.83 2.27 -1.49", "Se -3.65 0.06 1.19", "Se -5.49 -1.01 -1.46", "Pt -1.91 -5.31 0.20", "Pt -3.72 -2.11 -0.07", "Se -2.30 -3.25 1.62", "Se -3.65 -4.29 -1.29"], "top_of_the_path": ["Re 0.00 -0.99 0.78", "Pt -1.79 0.97 0.03", "Se -2.01 -0.96 -1.53", "Se -1.80 3.09 1.40", "Se -3.75 2.20 -1.28", "Pt 1.81 -5.28 -0.03", "Pt 0.00 -2.34 -1.25", "Se 1.74 -2.99 1.32", "Se 0.00 -4.73 -1.71", "Pt 1.79 0.97 0.03", "Se 3.65 -0.02 1.36", "Se 2.01 -0.96 -1.53", "Pt 0.00 4.22 0.07", "Se 1.80 3.09 1.40", "Se 0.00 2.08 -1.26", "Pt 3.68 -2.10 -0.02", "Se 3.69 -4.24 -1.32", "Se 5.54 -1.04 -1.29", "Se 3.75 2.20 -1.28", "Se -3.65 -0.02 1.36", "Se -5.54 -1.04 -1.29", "Pt -1.81 -5.28 -0.03", "Pt -3.68 -2.10 -0.02", "Se -1.74 -2.99 1.32", "Se -3.69 -4.24 -1.32"]}, "run_times": ["relaxation with r²SCAN+rVV10 in our DFT code (3 atoms): 9 s on 8 vCPUs (AMD EPYC).", "starting structures, relaxed by the learned potential PET-MAD-S 1.6 (47 atoms): 26 s on 4 vCPUs (AMD EPYC).", "r²SCAN+rVV10 relaxations in our DFT code, with searches for lower electronic states, 33 runs (47 to 48 atoms): 102 to 3,635 s each on 16 vCPUs (AMD EPYC, AMD EPYC 9755, Intel Xeon).", "a search for resting places and paths, by the learned potential PET-MAD-S 1.6 (48 atoms): 697 s on 8 vCPUs (AMD EPYC).", "r²SCAN+rVV10 climbing elastic band in our DFT code, with a search for lower electronic states at its top, 10 runs (48 atoms): 674 to 9,829 s each on 16 vCPUs (AMD EPYC, Intel Xeon).", "single points in our DFT code, with searches for lower electronic states, by r²SCAN+rVV10, rev-vdW-DF2, RPBE, 5 runs (1 to 48 atoms): 37 to 1,344 s each on 16 vCPUs (AMD EPYC, Intel Xeon).", "HSE06+rVV10 single point in our DFT code, started from r²SCAN+rVV10's, with searches for lower electronic states, 3 runs (48 atoms): 29 to 33 s each on one H100.", "single points in our DFT code, with searches for lower electronic states, by r²SCAN+rVV10 (47 atoms): 380 s on 16 vCPUs (Intel Xeon).", "HSE06+rVV10 single point in our DFT code, started from r²SCAN+rVV10's, with searches for lower electronic states, 2 runs (1 to 47 atoms): 14 to 42 s each on one H200.", "r²SCAN+rVV10 relaxation of the solid metal in our DFT code (2 atoms): 15 s on 8 vCPUs (AMD EPYC)."]}